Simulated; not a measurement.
{"formula": "KBeP3O9", "space_group": "P2_12_12_1", "property": "band gap", "method": {"name": "HSE06, without phonons or spin–orbit coupling, but for the values that name the coupling", "program": "dft"}, "structure": {"cell": {"a": 7.864, "b": 8.609, "c": 11.447}, "sites": [["K", "4a", 0.0021, 0.202, 0.0693], ["Be", "4a", 0.1803, 0.2921, 0.3726], ["P", "4a", 0.1809, 0.5043, 0.703], ["P", "4a", 0.1901, 0.9962, 0.7992], ["P", "4a", 0.1916, 0.7946, 0.1178], ["O", "4a", 0.0032, 0.9233, 0.8006], ["O", "4a", 0.0144, 0.8566, 0.1263], ["O", "4a", 0.1859, 0.0787, 0.6724], ["O", "4a", 0.1909, 0.1398, 0.2883], ["O", "4a", 0.2027, 0.6505, 0.2037], ["O", "4a", 0.2038, 0.57, 0.8231], ["O", "4a", 0.2143, 0.6005, 0.5992], ["O", "4a", 0.2171, 0.1112, 0.8928], ["O", "4a", 0.2398, 0.2454, 0.5016]], "relaxed_in": "r²SCAN", "starting_structure": "a measured one from the Crystallography Open Database"}, "values": {"band_gap_eV": 7.58, "gap_type": "direct", "valence_top_at": "Γ", "conduction_bottom_at": "Γ", "least_direct_gap_eV": 7.58, "band_gap_with_spin_orbit_eV": 7.58}, "ground_state": {"method": "r²SCAN", "program": "dft", "energy_above_hull_meV_per_atom": 0, "band_gap_eV": 6.43, "magnetic_order": "none"}, "notes_on_the_results": {"notes": ["Spin–orbit coupling doesn't change the gap in r²SCAN on this structure, and so is taken not to change HSE06's."], "on_the_method": {"known_error": "In our tests on 19 crystals other than halides to which it gave over 6 eV, HSE06 missed the measured gap, mostly an edge of absorption, by 0.65 eV on average, and was usually too narrow."}}, "run_times": {"this_property": ["HSE06 single point with band energies (56 atoms, 8 k-points, bands at 4 k-points): 38 s on 32 vCPUs (AMD EPYC).", "r²SCAN+SOC single point with band energies (56 atoms, 18 k-points, with a search for the band edges over many further k-points): 5.6 min on 16 vCPUs (AMD EPYC).", "Together these used 1.8 vCPU-hours.", "Of these, the runs added for a study of the band edges with spin–orbit coupling (methods run: r²SCAN+SOC) used 90 vCPU-minutes.", "A calculation may also rest on runs that weren't added for it."]}}